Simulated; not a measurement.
{"series": "A free film of θ (C2/m) Al2O3 with (001) faces, at its crystal's own lattice, bare", "what_changes": "the thickness", "about": "These values are gathered from the members' own records, and the series may have further members that aren't given here. A pair of members is compared in the methods that have both. The methods disagree on it if two put it in opposite orders, each by more than any stated margin, and it's otherwise too close to tell if one is within that margin. Signs are counted likewise. A percentage is null where the mean size is within the margin. Agreement between methods doesn't show that they're right.", "quantities": [{"quantity": "the mean surface energy of its two faces, in J/m²", "methods_and_checks": ["Single points, in VASP unless another code is named, on r²SCAN+rVV10 structures that the learned potential PET-MAD searched, at 0 K with static nuclei. One-shot HSE06 is HSE06's energy and levels on r²SCAN+rVV10's orbitals, without self-consistency. r²SCAN+rVV10's bare surface energies, as means over Wulff shapes, against 17 measured on oxides, nearly all by calorimetry on powders: 28% off on average (our mark is 25%), and 7 are too large in size; the changes between them are 79% off (mark 50%), and 37 of 49 go the right way. This missed our marks. The measurements disagree too: monoclinic ZrO2 has 3.45 J/m² by its heat of solution (Radha et al., 2009), and 1.93 by that of adsorbing water (Drazin and Castro, 2015). r²SCAN+rVV10's shifts of the outer atoms, against 18 from diffraction on TiO2, Al2O3, MgO and ZnO: 64% off on average (our mark is 40%), and 12 are too large in size; 16 of 18 have the right sign. This missed our marks. A search with twice the effort, from another seed, found a lower form, by over 0.02 J/m², in 0 of 40 bare films that keep their phase. The largest gain was 0.00 J/m², or 0% of their mean surface energy. The records give the forms so found, but a film with no such start may have missed as much."], "members": [{"member": "2 layers", "note": "It has left its phase, as it was cut."}, {"member": "3 layers", "note": "A film that we count as having left this phase is 0.23 J/m² lower in r²SCAN+rVV10. Any faces with which it leaves its phase are passed over, so its faces needn't be those that it has at other thicknesses. Its cut leaves two unlike faces.", "r²SCAN+rVV10": 2.274, "r²SCAN": 2.068, "PBEsol": 1.942, "LDA": 2.167, "one-shot HSE06": 1.917, "HSE06": 1.914}, {"member": "4 layers", "note": "A film that we count as having left this phase is 0.08 J/m² lower in r²SCAN+rVV10. It lies on another cut of the crystal than the one that breaks the fewest bonds, on which it ended higher or left its phase. Like films may lie on either cut, and a difference between them can be mainly due to that.", "r²SCAN+rVV10": 1.951, "r²SCAN": 1.736, "PBEsol": 1.695, "LDA": 1.895, "one-shot HSE06": 1.592, "HSE06": 1.589}, {"member": "5 layers", "note": "Its cut leaves two unlike faces.", "r²SCAN+rVV10": 2.148, "r²SCAN": 1.924, "PBEsol": 1.825, "LDA": 2.053, "one-shot HSE06": 1.763, "HSE06": 1.759}, {"member": "6 layers", "note": "It lies on another cut of the crystal than the one that breaks the fewest bonds, on which it ended higher or left its phase. Like films may lie on either cut, and a difference between them can be mainly due to that.", "r²SCAN+rVV10": 1.964, "r²SCAN": 1.748, "PBEsol": 1.71, "LDA": 1.905, "one-shot HSE06": 1.605, "HSE06": 1.601}, {"member": "7 layers", "note": "Its cut leaves two unlike faces.", "r²SCAN+rVV10": 2.14, "r²SCAN": 1.915, "PBEsol": 1.816, "LDA": 2.045, "one-shot HSE06": 1.755, "HSE06": 1.75}, {"member": "8 layers", "note": "It lies on another cut of the crystal than the one that breaks the fewest bonds, on which it ended higher or left its phase. Like films may lie on either cut, and a difference between them can be mainly due to that.", "r²SCAN+rVV10": 1.964, "r²SCAN": 1.747, "PBEsol": 1.708, "LDA": 1.906, "one-shot HSE06": 1.604}], "agreement": {"margin": 0.02, "all methods": {"on_each_member's_sign": {"agree": 6, "disagree": 0}, "on_each_pair's_order": {"agree": 11, "disagree": 0, "too_close_to_tell": 4}}, "r²SCAN against r²SCAN+rVV10": {"on_each_member's_sign": {"agree": 6, "disagree": 0}, "on_each_pair's_order": {"agree": 11, "disagree": 0, "too_close_to_tell": 4}, "mean_difference": -0.217, "mean_absolute_difference_as_percent_of_the_mean_size": 10.5, "mean_absolute_difference_in_changes_between_members_as_percent_of_their_mean_size": 5.2}, "PBEsol against r²SCAN+rVV10": {"on_each_member's_sign": {"agree": 6, "disagree": 0}, "on_each_pair's_order": {"agree": 11, "disagree": 0, "too_close_to_tell": 4}, "mean_difference": -0.291, "mean_absolute_difference_as_percent_of_the_mean_size": 14.0, "mean_absolute_difference_in_changes_between_members_as_percent_of_their_mean_size": 28.2}, "LDA against r²SCAN+rVV10": {"on_each_member's_sign": {"agree": 6, "disagree": 0}, "on_each_pair's_order": {"agree": 11, "disagree": 0, "too_close_to_tell": 4}, "mean_difference": -0.0783, "mean_absolute_difference_as_percent_of_the_mean_size": 3.8, "mean_absolute_difference_in_changes_between_members_as_percent_of_their_mean_size": 17.2}, "one-shot HSE06 against r²SCAN+rVV10": {"on_each_member's_sign": {"agree": 6, "disagree": 0}, "on_each_pair's_order": {"agree": 11, "disagree": 0, "too_close_to_tell": 4}, "mean_difference": -0.367, "mean_absolute_difference_as_percent_of_the_mean_size": 17.7, "mean_absolute_difference_in_changes_between_members_as_percent_of_their_mean_size": 9.3}, "HSE06 against r²SCAN+rVV10": {"on_each_member's_sign": {"agree": 5, "disagree": 0}, "on_each_pair's_order": {"agree": 8, "disagree": 0, "too_close_to_tell": 2}, "mean_difference": -0.373, "mean_absolute_difference_as_percent_of_the_mean_size": 17.8, "mean_absolute_difference_in_changes_between_members_as_percent_of_their_mean_size": 10.5}}}, {"quantity": "the film's energy over the compound's usual crystal, in meV per cation", "methods_and_checks": ["Single points, in VASP unless another code is named, on r²SCAN+rVV10 structures that the learned potential PET-MAD searched, at 0 K with static nuclei. One-shot HSE06 is HSE06's energy and levels on r²SCAN+rVV10's orbitals, without self-consistency. r²SCAN+rVV10's bare surface energies, as means over Wulff shapes, against 17 measured on oxides, nearly all by calorimetry on powders: 28% off on average (our mark is 25%), and 7 are too large in size; the changes between them are 79% off (mark 50%), and 37 of 49 go the right way. This missed our marks. The measurements disagree too: monoclinic ZrO2 has 3.45 J/m² by its heat of solution (Radha et al., 2009), and 1.93 by that of adsorbing water (Drazin and Castro, 2015). r²SCAN+rVV10's shifts of the outer atoms, against 18 from diffraction on TiO2, Al2O3, MgO and ZnO: 64% off on average (our mark is 40%), and 12 are too large in size; 16 of 18 have the right sign. This missed our marks. A search with twice the effort, from another seed, found a lower form, by over 0.02 J/m², in 0 of 40 bare films that keep their phase. The largest gain was 0.00 J/m², or 0% of their mean surface energy. The records give the forms so found, but a film with no such start may have missed as much."], "members": [{"member": "2 layers", "note": "It has left its phase, as it was cut.", "r²SCAN+rVV10": 804.1, "r²SCAN": 673.1, "PBEsol": 704.0, "LDA": 852.5, "one-shot HSE06": 589.9, "HSE06": 588.3}, {"member": "3 layers", "note": "A film that we count as having left this phase is 0.23 J/m² lower in r²SCAN+rVV10. Any faces with which it leaves its phase are passed over, so its faces needn't be those that it has at other thicknesses. Its cut leaves two unlike faces.", "r²SCAN+rVV10": 885.6, "r²SCAN": 790.0, "PBEsol": 785.3, "LDA": 898.3, "one-shot HSE06": 726.8, "HSE06": 725.4}, {"member": "4 layers", "note": "A film that we count as having left this phase is 0.08 J/m² lower in r²SCAN+rVV10. It lies on another cut of the crystal than the one that breaks the fewest bonds, on which it ended higher or left its phase. Like films may lie on either cut, and a difference between them can be mainly due to that.", "r²SCAN+rVV10": 597.2, "r²SCAN": 517.6, "PBEsol": 546.6, "LDA": 633.2, "one-shot HSE06": 469.7, "HSE06": 468.5}, {"member": "5 layers", "note": "Its cut leaves two unlike faces.", "r²SCAN+rVV10": 535.1, "r²SCAN": 465.0, "PBEsol": 484.0, "LDA": 565.7, "one-shot HSE06": 421.3, "HSE06": 420.1}, {"member": "6 layers", "note": "It lies on another cut of the crystal than the one that breaks the fewest bonds, on which it ended higher or left its phase. Like films may lie on either cut, and a difference between them can be mainly due to that.", "r²SCAN+rVV10": 426.1, "r²SCAN": 365.4, "PBEsol": 398.6, "LDA": 466.5, "one-shot HSE06": 330.4, "HSE06": 329.5}, {"member": "7 layers", "note": "Its cut leaves two unlike faces.", "r²SCAN+rVV10": 403.1, "r²SCAN": 346.5, "PBEsol": 371.4, "LDA": 439.4, "one-shot HSE06": 312.5, "HSE06": 311.6}, {"member": "8 layers", "note": "It lies on another cut of the crystal than the one that breaks the fewest bonds, on which it ended higher or left its phase. Like films may lie on either cut, and a difference between them can be mainly due to that.", "r²SCAN+rVV10": 338.8, "r²SCAN": 287.6, "PBEsol": 322.4, "LDA": 382.0, "one-shot HSE06": 259.0}], "agreement": {"margin": 3.0, "all methods": {"on_each_member's_sign": {"agree": 7, "disagree": 0}, "on_each_pair's_order": {"agree": 21, "disagree": 0}}, "r²SCAN against r²SCAN+rVV10": {"on_each_member's_sign": {"agree": 7, "disagree": 0}, "on_each_pair's_order": {"agree": 21, "disagree": 0}, "mean_difference": -77.8, "mean_absolute_difference_as_percent_of_the_mean_size": 13.7, "mean_absolute_difference_in_changes_between_members_as_percent_of_their_mean_size": 12.9}, "PBEsol against r²SCAN+rVV10": {"on_each_member's_sign": {"agree": 7, "disagree": 0}, "on_each_pair's_order": {"agree": 21, "disagree": 0}, "mean_difference": -54.0, "mean_absolute_difference_as_percent_of_the_mean_size": 9.5, "mean_absolute_difference_in_changes_between_members_as_percent_of_their_mean_size": 15.9}, "LDA against r²SCAN+rVV10": {"on_each_member's_sign": {"agree": 7, "disagree": 0}, "on_each_pair's_order": {"agree": 21, "disagree": 0}, "mean_difference": 35.4, "mean_absolute_difference_as_percent_of_the_mean_size": 6.2, "mean_absolute_difference_in_changes_between_members_as_percent_of_their_mean_size": 5.2}, "one-shot HSE06 against r²SCAN+rVV10": {"on_each_member's_sign": {"agree": 7, "disagree": 0}, "on_each_pair's_order": {"agree": 21, "disagree": 0}, "mean_difference": -126.0, "mean_absolute_difference_as_percent_of_the_mean_size": 22.1, "mean_absolute_difference_in_changes_between_members_as_percent_of_their_mean_size": 21.9}, "HSE06 against r²SCAN+rVV10": {"on_each_member's_sign": {"agree": 6, "disagree": 0}, "on_each_pair's_order": {"agree": 15, "disagree": 0}, "mean_difference": -135.0, "mean_absolute_difference_as_percent_of_the_mean_size": 22.1, "mean_absolute_difference_in_changes_between_members_as_percent_of_their_mean_size": 22.9}}}, {"quantity": "the film's gap, in eV", "methods_and_checks": ["Single points, in VASP unless another code is named, on r²SCAN+rVV10 structures that the learned potential PET-MAD searched, at 0 K with static nuclei. One-shot HSE06 is HSE06's energy and levels on r²SCAN+rVV10's orbitals, without self-consistency. The crystals' ionisation energies in HSE06, one-shot or self-consistent, against 9 from photoemission on oxides and GaN: 7% off on average (our mark is 10%), and 3 are too large in size; the changes between them are 71% off (mark 50%), and 24 of 27 go the right way. This missed our marks. A search with twice the effort, from another seed, found a lower form, by over 0.02 J/m², in 0 of 40 bare films that keep their phase. The largest gain was 0.00 J/m², or 0% of their mean surface energy. The records give the forms so found, but a film with no such start may have missed as much. One-shot gaps are wider than self-consistent ones by 10% in TiO2, 32% in CeO2, and within 5% of them in our other compounds that had both."], "members": [{"member": "2 layers", "note": "It has left its phase, as it was cut.", "r²SCAN+rVV10": 3.83, "one-shot HSE06": 4.81, "HSE06": 4.83}, {"member": "3 layers", "note": "A film that we count as having left this phase is 0.23 J/m² lower in r²SCAN+rVV10. Any faces with which it leaves its phase are passed over, so its faces needn't be those that it has at other thicknesses. Its cut leaves two unlike faces.", "r²SCAN+rVV10": 2.99, "one-shot HSE06": 3.94, "HSE06": 3.96}, {"member": "4 layers", "note": "A film that we count as having left this phase is 0.08 J/m² lower in r²SCAN+rVV10. It lies on another cut of the crystal than the one that breaks the fewest bonds, on which it ended higher or left its phase. Like films may lie on either cut, and a difference between them can be mainly due to that.", "r²SCAN+rVV10": 3.55, "one-shot HSE06": 4.56, "HSE06": 4.58}, {"member": "5 layers", "note": "Its cut leaves two unlike faces.", "r²SCAN+rVV10": 3.66, "one-shot HSE06": 4.67, "HSE06": 4.7}, {"member": "6 layers", "note": "It lies on another cut of the crystal than the one that breaks the fewest bonds, on which it ended higher or left its phase. Like films may lie on either cut, and a difference between them can be mainly due to that.", "r²SCAN+rVV10": 3.62, "one-shot HSE06": 4.63, "HSE06": 4.66}, {"member": "7 layers", "note": "Its cut leaves two unlike faces.", "r²SCAN+rVV10": 3.67, "one-shot HSE06": 4.68, "HSE06": 4.71}, {"member": "8 layers", "note": "It lies on another cut of the crystal than the one that breaks the fewest bonds, on which it ended higher or left its phase. Like films may lie on either cut, and a difference between them can be mainly due to that.", "r²SCAN+rVV10": 3.65, "one-shot HSE06": 4.66}], "agreement": {"margin": 0.05, "all methods": {"on_each_member's_sign": {"agree": 7, "disagree": 0}, "on_each_pair's_order": {"agree": 15, "disagree": 0, "too_close_to_tell": 6}}, "one-shot HSE06 against r²SCAN+rVV10": {"on_each_member's_sign": {"agree": 7, "disagree": 0}, "on_each_pair's_order": {"agree": 15, "disagree": 0, "too_close_to_tell": 6}, "mean_difference": 0.997, "mean_absolute_difference_as_percent_of_the_mean_size": 28.0, "mean_absolute_difference_in_changes_between_members_as_percent_of_their_mean_size": 8.6}, "HSE06 against r²SCAN+rVV10": {"on_each_member's_sign": {"agree": 6, "disagree": 0}, "on_each_pair's_order": {"agree": 12, "disagree": 0, "too_close_to_tell": 3}, "mean_difference": 1.02, "mean_absolute_difference_as_percent_of_the_mean_size": 28.7, "mean_absolute_difference_in_changes_between_members_as_percent_of_their_mean_size": 10.4}}}, {"quantity": "the crystal's ionisation energy through the film's faces, as their mean, in eV", "methods_and_checks": ["Single points, in VASP unless another code is named, on r²SCAN+rVV10 structures that the learned potential PET-MAD searched, at 0 K with static nuclei. One-shot HSE06 is HSE06's energy and levels on r²SCAN+rVV10's orbitals, without self-consistency. The crystals' ionisation energies in HSE06, one-shot or self-consistent, against 9 from photoemission on oxides and GaN: 7% off on average (our mark is 10%), and 3 are too large in size; the changes between them are 71% off (mark 50%), and 24 of 27 go the right way. This missed our marks. A search with twice the effort, from another seed, found a lower form, by over 0.02 J/m², in 0 of 40 bare films that keep their phase. The largest gain was 0.00 J/m², or 0% of their mean surface energy. The records give the forms so found, but a film with no such start may have missed as much. One-shot gaps are wider than self-consistent ones by 10% in TiO2, 32% in CeO2, and within 5% of them in our other compounds that had both."], "members": [{"member": "2 layers", "note": "It has left its phase, as it was cut."}, {"member": "3 layers", "note": "A film that we count as having left this phase is 0.23 J/m² lower in r²SCAN+rVV10. Any faces with which it leaves its phase are passed over, so its faces needn't be those that it has at other thicknesses. Its cut leaves two unlike faces.", "r²SCAN+rVV10": 8.04, "one-shot HSE06": 8.88, "HSE06": 8.83}, {"member": "4 layers", "note": "A film that we count as having left this phase is 0.08 J/m² lower in r²SCAN+rVV10. It lies on another cut of the crystal than the one that breaks the fewest bonds, on which it ended higher or left its phase. Like films may lie on either cut, and a difference between them can be mainly due to that.", "r²SCAN+rVV10": 8.41, "one-shot HSE06": 9.26, "HSE06": 9.21}, {"member": "5 layers", "note": "Its cut leaves two unlike faces.", "r²SCAN+rVV10": 9.25, "one-shot HSE06": 10.09, "HSE06": 10.06}, {"member": "6 layers", "note": "It lies on another cut of the crystal than the one that breaks the fewest bonds, on which it ended higher or left its phase. Like films may lie on either cut, and a difference between them can be mainly due to that.", "r²SCAN+rVV10": 8.47, "one-shot HSE06": 9.32, "HSE06": 9.27}, {"member": "7 layers", "note": "Its cut leaves two unlike faces.", "r²SCAN+rVV10": 9.3, "one-shot HSE06": 10.15, "HSE06": 10.12}, {"member": "8 layers", "note": "It lies on another cut of the crystal than the one that breaks the fewest bonds, on which it ended higher or left its phase. Like films may lie on either cut, and a difference between them can be mainly due to that.", "r²SCAN+rVV10": 8.46, "one-shot HSE06": 9.3}], "agreement": {"margin": 0.05, "all methods": {"on_each_member's_sign": {"agree": 6, "disagree": 0}, "on_each_pair's_order": {"agree": 12, "disagree": 0, "too_close_to_tell": 3}}, "one-shot HSE06 against r²SCAN+rVV10": {"on_each_member's_sign": {"agree": 6, "disagree": 0}, "on_each_pair's_order": {"agree": 12, "disagree": 0, "too_close_to_tell": 3}, "mean_difference": 0.845, "mean_absolute_difference_as_percent_of_the_mean_size": 9.8, "mean_absolute_difference_in_changes_between_members_as_percent_of_their_mean_size": 1.0}, "HSE06 against r²SCAN+rVV10": {"on_each_member's_sign": {"agree": 5, "disagree": 0}, "on_each_pair's_order": {"agree": 9, "disagree": 0, "too_close_to_tell": 1}, "mean_difference": 0.804, "mean_absolute_difference_as_percent_of_the_mean_size": 9.2, "mean_absolute_difference_in_changes_between_members_as_percent_of_their_mean_size": 2.1}}}, {"quantity": "the mean surface stress, in N/m", "methods_and_checks": ["Single points, in VASP unless another code is named, on r²SCAN+rVV10 structures that the learned potential PET-MAD searched, at 0 K with static nuclei. One-shot HSE06 is HSE06's energy and levels on r²SCAN+rVV10's orbitals, without self-consistency. It hasn't been checked against measurements. A search with twice the effort, from another seed, found a lower form, by over 0.02 J/m², in 0 of 40 bare films that keep their phase. The largest gain was 0.00 J/m², or 0% of their mean surface energy. The records give the forms so found, but a film with no such start may have missed as much."], "members": [{"member": "2 layers", "note": "It has left its phase, as it was cut."}, {"member": "3 layers", "note": "A film that we count as having left this phase is 0.23 J/m² lower in r²SCAN+rVV10. Any faces with which it leaves its phase are passed over, so its faces needn't be those that it has at other thicknesses. Its cut leaves two unlike faces.", "r²SCAN+rVV10": 1.25}, {"member": "4 layers", "note": "A film that we count as having left this phase is 0.08 J/m² lower in r²SCAN+rVV10. It lies on another cut of the crystal than the one that breaks the fewest bonds, on which it ended higher or left its phase. Like films may lie on either cut, and a difference between them can be mainly due to that.", "r²SCAN+rVV10": -0.81}, {"member": "5 layers", "note": "Its cut leaves two unlike faces.", "r²SCAN+rVV10": -0.09}, {"member": "6 layers", "note": "It lies on another cut of the crystal than the one that breaks the fewest bonds, on which it ended higher or left its phase. Like films may lie on either cut, and a difference between them can be mainly due to that.", "r²SCAN+rVV10": -1.12}, {"member": "7 layers", "note": "Its cut leaves two unlike faces.", "r²SCAN+rVV10": -0.06}, {"member": "8 layers", "note": "It lies on another cut of the crystal than the one that breaks the fewest bonds, on which it ended higher or left its phase. Like films may lie on either cut, and a difference between them can be mainly due to that.", "r²SCAN+rVV10": -1.09}]}]}